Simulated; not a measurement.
{"series": "The ions of WMeₙ, in the gas", "what_changes": "the number of Me ligands, n", "about": "These values are gathered from the members' own records, and the series may have further members that aren't given here. A pair of members is compared in the methods that have both. The methods disagree on it if two put it in opposite orders, each by more than any stated margin, and it's otherwise too close to tell if one is within that margin. Signs are counted likewise. A percentage is null where the mean size is within the margin. Agreement between methods doesn't show that they're right.", "quantities": [{"quantity": "the vertical ionisation energy, in eV", "methods_and_checks": ["Single points in PySCF, in a triple-zeta basis with diffuse functions (quadruple zeta for CCSD(T)), on ωB97X-D3(BJ) structures, with a shared spin–orbit shift and, unless the value is vertical, zero-point energy. A member may never have been made. The check that follows covers only the members that are marked as within it. On 24 measured vertical ionisation energies of transition metals' compounds (d⁰ and d¹⁰ halides and oxides, metallocenes and two carbonyls), ωB97M-V is off by a mean of 0.22 eV (2.3%), which passes the limit of 5% that was set beforehand, as do its trends."], "members": [{"member": "WMe", "ωB97M-V": 7.4, "PBE0-D3(BJ)": 7.53, "r²SCAN-D4": 7.56, "B2GP-PLYP-D3(BJ)": 7.36, "CCSD(T)": 7.45}, {"member": "WMe3", "ωB97M-V": 7.16, "PBE0-D3(BJ)": 7.15, "r²SCAN-D4": 7.1, "B2GP-PLYP-D3(BJ)": 7.11, "CCSD(T)": 7.22}, {"member": "WMe4", "ωB97M-V": 6.89, "PBE0-D3(BJ)": 6.82, "r²SCAN-D4": 6.77, "B2GP-PLYP-D3(BJ)": 6.8, "CCSD(T)": 6.91}, {"member": "WMe5", "ωB97M-V": 6.74, "PBE0-D3(BJ)": 6.61, "r²SCAN-D4": 6.5, "B2GP-PLYP-D3(BJ)": 6.59, "CCSD(T)": 6.72}, {"member": "WMe6", "ωB97M-V": 8.79, "PBE0-D3(BJ)": 8.45, "r²SCAN-D4": 8.25, "B2GP-PLYP-D3(BJ)": 8.63, "CCSD(T)": 8.74}], "agreement": {"margin": 0.05, "all methods": {"on_each_member's_sign": {"agree": 5, "disagree": 0}, "on_each_pair's_order": {"agree": 10, "disagree": 0}}, "PBE0-D3(BJ) against ωB97M-V": {"on_each_member's_sign": {"agree": 5, "disagree": 0}, "on_each_pair's_order": {"agree": 10, "disagree": 0}, "mean_difference": -0.084, "mean_absolute_difference_as_percent_of_the_mean_size": 1.8, "mean_absolute_difference_in_changes_between_members_as_percent_of_their_mean_size": 23.0}, "r²SCAN-D4 against ωB97M-V": {"on_each_member's_sign": {"agree": 5, "disagree": 0}, "on_each_pair's_order": {"agree": 10, "disagree": 0}, "mean_difference": -0.16, "mean_absolute_difference_as_percent_of_the_mean_size": 3.0, "mean_absolute_difference_in_changes_between_members_as_percent_of_their_mean_size": 34.3}, "B2GP-PLYP-D3(BJ) against ωB97M-V": {"on_each_member's_sign": {"agree": 5, "disagree": 0}, "on_each_pair's_order": {"agree": 10, "disagree": 0}, "mean_difference": -0.098, "mean_absolute_difference_as_percent_of_the_mean_size": 1.3, "mean_absolute_difference_in_changes_between_members_as_percent_of_their_mean_size": 7.4}, "CCSD(T) against ωB97M-V": {"on_each_member's_sign": {"agree": 5, "disagree": 0}, "on_each_pair's_order": {"agree": 10, "disagree": 0}, "mean_difference": 0.012, "mean_absolute_difference_as_percent_of_the_mean_size": 0.5, "mean_absolute_difference_in_changes_between_members_as_percent_of_their_mean_size": 6.3}}}, {"quantity": "the adiabatic ionisation energy, in eV", "methods_and_checks": ["Single points in PySCF, in a triple-zeta basis with diffuse functions (quadruple zeta for CCSD(T)), on ωB97X-D3(BJ) structures, with a shared spin–orbit shift and, unless the value is vertical, zero-point energy. A member may never have been made. Each ion has the lowest form that any start reached. Other isomers weren't searched for, and may lie lower. The check that follows covers only the members that are marked as within it. On 23 measured adiabatic ionisation energies of transition metals' compounds (small oxides, carbonyls, Cp compounds and three monofluorides), ωB97M-V is off by a mean of 0.22 eV (2.9%), which passes the limit of 5% that was set beforehand, as do its trends."], "members": [{"member": "WMe", "ωB97M-V": 7.29, "PBE0-D3(BJ)": 7.39, "r²SCAN-D4": 7.4, "B2GP-PLYP-D3(BJ)": 7.25, "CCSD(T)": 7.34}, {"member": "WMe3", "note": "The singlet of WMe3⁺ lies too close to its triplet to be sure of its spin.", "ωB97M-V": 6.92, "PBE0-D3(BJ)": 6.89, "r²SCAN-D4": 6.82, "B2GP-PLYP-D3(BJ)": 6.86, "CCSD(T)": 7.01}, {"member": "WMe4", "ωB97M-V": 6.6, "PBE0-D3(BJ)": 6.53, "r²SCAN-D4": 6.49, "B2GP-PLYP-D3(BJ)": 6.54, "CCSD(T)": 6.68}, {"member": "WMe5", "ωB97M-V": 6.59, "PBE0-D3(BJ)": 6.45, "r²SCAN-D4": 6.36, "B2GP-PLYP-D3(BJ)": 6.46, "CCSD(T)": 6.62}, {"member": "WMe6", "note": "WMe6⁺ has 1 stretched or broken W–C bond (4.08 Å) and 1 new C–C contact at a bonding distance (1.52 Å). So this value isn't comparable with an intact ion's.", "ωB97M-V": 5.87, "PBE0-D3(BJ)": 5.77, "r²SCAN-D4": 5.88, "B2GP-PLYP-D3(BJ)": 6.04, "CCSD(T)": 6.15}], "agreement": {"margin": 0.05, "all methods": {"on_each_member's_sign": {"agree": 5, "disagree": 0}, "on_each_pair's_order": {"agree": 9, "disagree": 0, "too_close_to_tell": 1}}, "PBE0-D3(BJ) against ωB97M-V": {"on_each_member's_sign": {"agree": 5, "disagree": 0}, "on_each_pair's_order": {"agree": 9, "disagree": 0, "too_close_to_tell": 1}, "mean_difference": -0.048, "mean_absolute_difference_as_percent_of_the_mean_size": 1.3, "mean_absolute_difference_in_changes_between_members_as_percent_of_their_mean_size": 17.4}, "r²SCAN-D4 against ωB97M-V": {"on_each_member's_sign": {"agree": 5, "disagree": 0}, "on_each_pair's_order": {"agree": 9, "disagree": 0, "too_close_to_tell": 1}, "mean_difference": -0.064, "mean_absolute_difference_as_percent_of_the_mean_size": 1.7, "mean_absolute_difference_in_changes_between_members_as_percent_of_their_mean_size": 25.2}, "B2GP-PLYP-D3(BJ) against ωB97M-V": {"on_each_member's_sign": {"agree": 5, "disagree": 0}, "on_each_pair's_order": {"agree": 9, "disagree": 0, "too_close_to_tell": 1}, "mean_difference": -0.024, "mean_absolute_difference_as_percent_of_the_mean_size": 1.4, "mean_absolute_difference_in_changes_between_members_as_percent_of_their_mean_size": 19.6}, "CCSD(T) against ωB97M-V": {"on_each_member's_sign": {"agree": 5, "disagree": 0}, "on_each_pair's_order": {"agree": 9, "disagree": 0, "too_close_to_tell": 1}, "mean_difference": 0.106, "mean_absolute_difference_as_percent_of_the_mean_size": 1.6, "mean_absolute_difference_in_changes_between_members_as_percent_of_their_mean_size": 17.0}}}, {"quantity": "the adiabatic electron affinity, in eV", "methods_and_checks": ["Single points in PySCF, in a triple-zeta basis with diffuse functions (quadruple zeta for CCSD(T)), on ωB97X-D3(BJ) structures, with a shared spin–orbit shift and, unless the value is vertical, zero-point energy. A member may never have been made. Each ion has the lowest form that any start reached. Other isomers weren't searched for, and may lie lower. The check that follows covers only the members that are marked as within it. On 36 measured adiabatic electron affinities of transition metals' compounds (mostly oxides and carbonyls, with only two halides), ωB97M-V is off by a mean of 0.20 eV (9.8%), which passes the limit of 12% that was set beforehand, as do its trends."], "members": [{"member": "WMe", "ωB97M-V": 0.91, "PBE0-D3(BJ)": 0.62, "r²SCAN-D4": 0.61, "B2GP-PLYP-D3(BJ)": 0.78, "CCSD(T)": 0.95}, {"member": "WMe3", "note": "In ωB97M-V, WMe3⁻ is a mixture of spins (⟨S²⟩ is 2.25, against 2.00 for a pure triplet), and no energy is corrected for that.", "ωB97M-V": 0.24, "PBE0-D3(BJ)": 0.2, "r²SCAN-D4": 0.24, "B2GP-PLYP-D3(BJ)": 0.16, "CCSD(T)": 0.43}, {"member": "WMe4", "ωB97M-V": 0.14, "PBE0-D3(BJ)": -0.04, "r²SCAN-D4": -0.06, "B2GP-PLYP-D3(BJ)": 0.13, "CCSD(T)": 0.31}, {"member": "WMe5", "ωB97M-V": 1.02, "PBE0-D3(BJ)": 0.8, "r²SCAN-D4": 0.71, "B2GP-PLYP-D3(BJ)": 0.81, "CCSD(T)": 0.97}, {"member": "WMe6", "ωB97M-V": 1.66, "PBE0-D3(BJ)": 1.48, "r²SCAN-D4": 1.4, "B2GP-PLYP-D3(BJ)": 1.49, "CCSD(T)": 1.65}], "agreement": {"margin": 0.05, "all methods": {"on_each_member's_sign": {"agree": 4, "disagree": 1}, "on_each_pair's_order": {"agree": 8, "disagree": 0, "too_close_to_tell": 2}}, "PBE0-D3(BJ) against ωB97M-V": {"on_each_member's_sign": {"agree": 4, "disagree": 0, "too_close_to_tell": 1}, "on_each_pair's_order": {"agree": 10, "disagree": 0}, "mean_difference": -0.182, "mean_absolute_difference_as_percent_of_the_mean_size": 22.9, "mean_absolute_difference_in_changes_between_members_as_percent_of_their_mean_size": 14.1}, "r²SCAN-D4 against ωB97M-V": {"on_each_member's_sign": {"agree": 4, "disagree": 1}, "on_each_pair's_order": {"agree": 10, "disagree": 0}, "mean_difference": -0.214, "mean_absolute_difference_as_percent_of_the_mean_size": 27.0, "mean_absolute_difference_in_changes_between_members_as_percent_of_their_mean_size": 18.8}, "B2GP-PLYP-D3(BJ) against ωB97M-V": {"on_each_member's_sign": {"agree": 5, "disagree": 0}, "on_each_pair's_order": {"agree": 8, "disagree": 0, "too_close_to_tell": 2}, "mean_difference": -0.12, "mean_absolute_difference_as_percent_of_the_mean_size": 15.1, "mean_absolute_difference_in_changes_between_members_as_percent_of_their_mean_size": 12.8}, "CCSD(T) against ωB97M-V": {"on_each_member's_sign": {"agree": 5, "disagree": 0}, "on_each_pair's_order": {"agree": 9, "disagree": 0, "too_close_to_tell": 1}, "mean_difference": 0.068, "mean_absolute_difference_as_percent_of_the_mean_size": 11.6, "mean_absolute_difference_in_changes_between_members_as_percent_of_their_mean_size": 17.3}}}, {"quantity": "the peak of the total cross section for ionisation by electrons, in Å²", "methods_and_checks": ["The binary-encounter-Bethe (BEB) model, on PySCF's Hartree–Fock orbitals with its threshold moved to DFT's ionisation energy, or on G₀W₀'s levels from ωB97X-D3(BJ). Both have core potentials beyond Ne. On 1 measured peak cross section of a transition metal's compound, BEB on Hartree–Fock's levels is off by 0.30 Å² (2.0%), but that is too few to judge."], "members": [{"member": "WMe", "BEB on Hartree–Fock's levels": 10.3, "BEB on G₀W₀'s levels": 11.3}, {"member": "WMe3", "BEB on Hartree–Fock's levels": 15.5, "BEB on G₀W₀'s levels": 17.4}, {"member": "WMe4", "BEB on Hartree–Fock's levels": 18.3, "BEB on G₀W₀'s levels": 20.7}, {"member": "WMe5", "BEB on Hartree–Fock's levels": 20.8, "BEB on G₀W₀'s levels": 24.1}, {"member": "WMe6", "BEB on Hartree–Fock's levels": 23.4, "BEB on G₀W₀'s levels": 27.2}], "agreement": {"BEB on G₀W₀'s levels against BEB on Hartree–Fock's levels": {"on_each_member's_sign": {"agree": 5, "disagree": 0}, "on_each_pair's_order": {"agree": 10, "disagree": 0}, "mean_difference": 2.48, "mean_absolute_difference_as_percent_of_the_mean_size": 14.0, "mean_absolute_difference_in_changes_between_members_as_percent_of_their_mean_size": 22.2}}}, {"quantity": "the mean static electronic polarisability, in Å³", "methods_and_checks": ["ωB97M-V without its VV10 term, in PySCF, with all electrons in x2c-TZVPPall and diffuse functions. The polarisability is the electronic part alone, from the dipole in small static fields. The check that follows covers only the members that are marked as within it. On 16 measured polarisabilities (of hydrides, halides, three metallocenes and OsO4), ωB97M-V is off by a mean of 0.31 Å³ (3.6%), which passes the limit of 6% that was set beforehand, as do its trends."], "members": [{"member": "WMe", "ωB97M-V": 11.3}, {"member": "WMe3", "ωB97M-V": 13.4}, {"member": "WMe4", "ωB97M-V": 15.1}, {"member": "WMe5", "ωB97M-V": 17.3}, {"member": "WMe6", "ωB97M-V": 19.8}]}]}